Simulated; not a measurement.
{"formula": "AlO(OH)", "space_group": "Pnma", "property": "the elastic constants, and the bulk, shear and Young's moduli", "method": {"name": "small strains, starting from the crystal as relaxed in vdW-DF2", "program": "VASP 6.6.1", "run_in": "vdW-DF2", "as_run": ["VASP strained the relaxed crystal, in vdW-DF2."], "in_general": "The cell is strained slightly along each independent direction, its atoms are relaxed, and the elastic constants are read from the stresses, in the ground state's own method and magnetic order. The moduli are Hill's means for a dense polycrystal at 0 K. They say how a perfect crystal gives at first, and nothing of when it yields or breaks. Our DFT code, VASP or ABINIT gives the forces and stresses, and our own scripts fit the constants to them. Outside our DFT code they also relax the atoms, and they correct VASP's stress for its cutoff."}, "notes": ["VASP strained the relaxed crystal, in vdW-DF2."], "values": {"bulk_modulus_in_GPa": 130, "shear_modulus_in_GPa": 99, "Young's_modulus_in_GPa": 237}, "structure": {"cell": {"a": 9.639, "b": 2.911, "c": 4.524}, "sites": [["Al", "4c", 0.1471, 0.25, 0.043], ["O", "4c", 0.2992, 0.25, 0.7793], ["O", "4c", 0.4476, 0.25, 0.3057], ["H", "4c", 0.4182, 0.25, 0.0961]], "relaxed_in": "vdW-DF2", "starting_structure": "a measured one from the Crystallography Open Database"}, "notes_on_the_results": {"notes": ["Elastic constants in GPa (atoms relaxed under strains of about 1%, x along a and y in the plane of a and b): C₁₁ = 269, C₁₂ = 89.8, C₁₃ = 57.0, C₂₂ = 341, C₂₃ = 39.0, C₃₃ = 216, C₄₄ = 87.4, C₅₅ = 94.6, C₆₆ = 107.", "A polycrystal, by Hill's mean: bulk modulus 130 GPa, shear modulus 99.3 GPa, Young's modulus 237 GPa, Poisson's ratio 0.20."]}, "run_times": {"this_calculation": ["The learned potential PET-OMat, finite-difference Hessian to precondition DFT's relaxation, 7 runs (16 atoms): 10 to 11 s each on 4 vCPUs, summing to 74 s.", "VASP, vdW-DF2 relaxation in a fixed cell for the elastic constants, 7 runs (16 atoms, 140 k-points): from 45 s (2 steps) to 2.9 min (4 steps) on 32 vCPUs, summing to 13 min.", "Together these used 6.9 vCPU-hours."]}}